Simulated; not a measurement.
{"formula": "C14H21NO", "space_group": "P2_1", "property": "band gap", "method": {"name": "HSE06, without phonons or spin–orbit coupling, but for the values that name the coupling", "program": "dft", "known_error": ""}, "notes": ["HSE06's band edges were sought on its k-mesh, at points where the ground state's bands lie at or near their edges, and where its own levels pointed to a narrower gap. So a place that symmetry doesn't fix is usually taken from those bands, and is only rough.", "Coordinates of k are in the reciprocal axes of the conventional cell."], "structure": {"cell": {"a": 9.144, "b": 6.676, "c": 9.614, "beta": 101.36}, "sites": [["C", "2a", 0.0004, 0, 0.3866], ["C", "2a", 0.0402, 0.2877, 0.2305], ["C", "2a", 0.073, 0.6762, 0.7009], ["C", "2a", 0.0734, 0.8578, 0.2967], ["C", "2a", 0.1142, 0.1474, 0.1397], ["C", "2a", 0.1879, 0.9686, 0.2264], ["C", "2a", 0.2554, 0.8255, 0.1387], ["C", "2a", 0.3089, 0.1387, 0.7703], ["C", "2a", 0.3811, 0.7218, 0.1841], ["C", "2a", 0.3774, 0.2889, 0.6785], ["C", "2a", 0.4228, 0.9708, 0.8185], ["C", "2a", 0.4392, 0.5691, 0.097], ["C", "2a", 0.4668, 0.8762, 0.6864], ["C", "2a", 0.4645, 0.5409, 0.3945], ["H", "2a", 0.0124, 0.2916, 0.7866], ["H", "2a", 0.0127, 0.9134, 0.8333], ["H", "2a", 0.0294, 0.0905, 0.0514], ["H", "2a", 0.081, 0.4189, 0.5652], ["H", "2a", 0.0859, 0.0566, 0.4746], ["H", "2a", 0.1223, 0.7775, 0.6337], ["H", "2a", 0.1265, 0.3535, 0.3138], ["H", "2a", 0.129, 0.734, 0.3609], ["H", "2a", 0.1643, 0.6217, 0.7839], ["H", "2a", 0.1968, 0.2284, 0.0927], ["H", "2a", 0.1957, 0.7958, 0.031], ["H", "2a", 0.2063, 0.0725, 0.7104], ["H", "2a", 0.2763, 0.0226, 0.3125], ["H", "2a", 0.2817, 0.2147, 0.8625], ["H", "2a", 0.3162, 0.2875, 0.5686], ["H", "2a", 0.3485, 0.5069, 0.3984], ["H", "2a", 0.3674, 0.8115, 0.6193], ["H", "2a", 0.3746, 0.4406, 0.7197], ["H", "2a", 0.3809, 0.8584, 0.8828], ["H", "2a", 0.4551, 0.2529, 0.2817], ["H", "2a", 0.4747, 0.0527, 0.4962], ["O", "2a", 0.3823, 0.5258, 0.9747], ["N", "2a", 0.4664, 0.7386, 0.3262]], "relaxed_in": "r²SCAN+rVV10", "starting_structure": "a measured one from the Crystallography Open Database"}, "values": {"band_gap_eV": 3.82, "gap_type": "direct", "valence_top_at": "near k = (0.46, 0.27, −0.01)", "conduction_bottom_at": "near k = (0.46, 0.27, −0.01)", "least_direct_gap_eV": 3.82, "band_gap_with_spin_orbit_eV": 3.82}, "ground_state": {"method": "r²SCAN+rVV10", "program": "dft", "energy_above_hull_meV_per_atom": 133, "band_gap_eV": 2.61, "magnetic_order": "none"}, "notes_on_the_results": {"notes": ["The conduction bands are as low at a point near k = (0.13, 0, −0.24), to within 0.01 eV.", "Spin–orbit coupling doesn't change the gap in r²SCAN on this structure, and so is taken not to change HSE06's.", "The remaining notes are on the crystal's structure and ground state.", "Its volume ends 5% smaller than in the measured structure from which it began. The calculation leaves out thermal and zero-point expansion."]}, "run_times": {"this_property": ["HSE06 single point with band energies (74 atoms, 18 k-points, bands at 10 k-points): 95 s on 32 vCPUs (Intel Xeon).", "r²SCAN single point, 2 runs (74 atoms): 8 s (18 k-points) and 46 s (72 k-points) on 16 vCPUs.", "r²SCAN single point with band energies, 2 runs (74 atoms, 18 k-points): 20 s (bands at 48 k-points) and 28 s (bands at 70 k-points) on 16 vCPUs (AMD EPYC).", "r²SCAN+SOC single point with band energies (74 atoms, 18 k-points, with a search for the band edges over many further k-points): 1.9 min on 16 vCPUs (AMD EPYC).", "Together these used 1.8 vCPU-hours.", "Of these, the runs added for a study of the band edges with spin–orbit coupling (methods run: r²SCAN, r²SCAN+SOC) used 58 vCPU-minutes.", "A calculation may also rest on runs that weren't added for it."]}}